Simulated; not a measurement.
{"formula": "C17H14O", "space_group": "P-1", "property": "band gap", "method": {"name": "HSE06, without phonons or spin–orbit coupling, but for the values that name the coupling", "program": "dft", "known_error": ""}, "notes": ["HSE06's band edges were sought on its k-mesh, at points where the ground state's bands lie at or near their edges, and where its own levels pointed to a narrower gap. So a place that symmetry doesn't fix is usually taken from those bands, and is only rough.", "Coordinates of k are in the reciprocal axes of the conventional cell."], "structure": {"cell": {"a": 7.968, "b": 8.598, "c": 9.276, "alpha": 86.06, "beta": 76.1, "gamma": 71.72}, "sites": [["C", "2i", 0.0424, 0.2442, 0.4067], ["C", "2i", 0.0655, 0.8369, 0.1942], ["C", "2i", 0.0642, 0.8088, 0.3423], ["C", "2i", 0.088, 0.2109, 0.5547], ["C", "2i", 0.0915, 0.1555, 0.8529], ["C", "2i", 0.1309, 0.7565, 0.5819], ["C", "2i", 0.1179, 0.4052, 0.1809], ["C", "2i", 0.1697, 0.2706, 0.2723], ["C", "2i", 0.2085, 0.7898, 0.4248], ["C", "2i", 0.2333, 0.7415, 0.6994], ["C", "2i", 0.2385, 0.4278, 0.0518], ["C", "2i", 0.2432, 0.203, 0.6002], ["C", "2i", 0.2425, 0.1752, 0.7514], ["C", "2i", 0.3452, 0.1599, 0.2318], ["C", "2i", 0.391, 0.5824, 0.6898], ["C", "2i", 0.4109, 0.3151, 0.0104], ["C", "2i", 0.4631, 0.181, 0.1005], ["H", "2i", -0.0159, 0.494, 0.2135], ["H", "2i", 0.095, 0.1358, 0.9692], ["H", "2i", 0.1395, 0.7535, 0.8086], ["H", "2i", 0.1855, 0.851, 0.1166], ["H", "2i", 0.197, 0.5335, -0.017], ["H", "2i", 0.2879, 0.845, 0.6884], ["H", "2i", 0.345, 0.4747, 0.6945], ["H", "2i", 0.3634, 0.2185, 0.5242], ["H", "2i", 0.3627, 0.1709, 0.7883], ["H", "2i", 0.3859, 0.0547, 0.3012], ["H", "2i", 0.458, 0.576, 0.7806], ["H", "2i", 0.4031, 0.9079, 0.9307], ["H", "2i", 0.492, 0.5765, 0.586], ["H", "2i", 0.5036, 0.3313, 0.908], ["O", "2i", 0.3606, 0.8005, 0.3742]], "relaxed_in": "r²SCAN+rVV10", "starting_structure": "a measured one from the Crystallography Open Database"}, "values": {"band_gap_eV": 2.68, "gap_type": "indirect, but nearly direct", "valence_top_at": "near k = (0.18, 0.19, −0.07)", "conduction_bottom_at": "zone-boundary point k = (0.5, 0.5, 0)", "least_direct_gap_eV": 2.7, "least_direct_gap_at": "near k = (0.36, 0.24, 0.01)", "band_gap_with_spin_orbit_eV": 2.68}, "ground_state": {"method": "r²SCAN+rVV10", "program": "dft", "energy_above_hull_meV_per_atom": 171, "band_gap_eV": 1.94, "magnetic_order": "none"}, "notes_on_the_results": {"notes": ["At their nearest, the two edges' k-points lie 0.30 Å⁻¹ apart.", "Spin–orbit coupling doesn't change the gap in r²SCAN on this structure, and so is taken not to change HSE06's.", "The remaining notes are on the crystal's structure and ground state.", "Its volume ends 9% smaller than in the measured structure from which it began. The calculation leaves out thermal and zero-point expansion."]}, "run_times": {"this_property": ["HSE06 single point with band energies (64 atoms, 18 k-points, bands at 8 k-points): 42 s on 32 vCPUs (Intel Xeon).", "r²SCAN single point, 2 runs (64 atoms): 11 s (18 k-points) and 38 s (75 k-points) on 16 vCPUs (Intel Xeon).", "r²SCAN single point with band energies, 2 runs (64 atoms, 18 k-points): 23 s (bands at 52 k-points) and 43 s (bands at 108 k-points) on 16 vCPUs (Intel Xeon).", "r²SCAN+SOC single point with band energies (64 atoms, 18 k-points, with a search for the band edges over many further k-points): 34 s on 16 vCPUs (Intel Xeon).", "Together these used 62 vCPU-minutes.", "Of these, the runs added for a study of the band edges with spin–orbit coupling (methods run: r²SCAN, r²SCAN+SOC) used 40 vCPU-minutes.", "A calculation may also rest on runs that weren't added for it."]}}